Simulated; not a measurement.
{"series": "Guests put into the same voids of amorphous TaC, in which only the guest changes", "guest": "Re", "host": "amorphous TaC", "what": "One extra Re atom, put in turn into each cell's roomiest void and the roomiest that lies 4.5 Å or more from that, and the lowest way that was found out of the place in which it comes to rest. That can be the site of a host atom, which it has pushed away. These are single hops, often uphill or with neighbours moving too, and not a path across the film.", "method": "Plane-wave PAW DFT in our DFT code, in neutral cells at the host's own lattice, with a Gaussian smearing of 0.1 eV and no vibrational terms. r²SCAN relaxed the atoms to about 0.025 eV/Å, and ran climbing-image elastic bands to 0.06, at the one k-point (¼, ¼, ¼) and without the program's default test that a top has only one unstable direction. Its energies are single points with a search for lower electronic states, on a shifted 2×2×2 mesh, with a smooth cutoff centred on 510 eV, and are extrapolated to no smearing. PBEsol and RPBE have the same structures, scaled to the host's volume in that functional, with no relaxation or search of their own, so a very low barrier can come out negative. They start from r²SCAN's state, or for a foreign guest from V to Ni afresh, with a moment on it.", "search": "The learned potential PET-MAD-S 1.6 let the guest fall, up to six times, to any lower state that it found within 2 Å or behind a barrier under 0.3 eV. It then pulled it in up to 16 directions until it rested in a well 2 Å or more away, and relaxed up to six of those paths. r²SCAN ran up to four of the lowest. From r²SCAN's start, another learned potential then made bands to up to 32 points around the guest, and r²SCAN ran up to three of the lowest. Where r²SCAN met a lower start, both searches proposed again from there, for up to six rounds in all. r²SCAN's lowest band from the last start that moves the guest 1.8 Å or more is given, with any that ends in a well preferred. In 3 of the voids a like guest's result pointed to a much lower path or site, so its path, or its whole structure with this guest in its place, was tried too, with more rounds from any lower start. ", "definitions": "The solution energy is the cell's with the guest, less the host's and that of an atom of the guest's element. Where the host relaxed to a lower state once the guest was taken out, that state is the reference (host_settled_by_eV). The barrier is the path's top over its start, and the top over the element is the sum of those two. Any settling of the glass along the path counts in its top and end. An element's reference is its crystal, relaxed in each functional: hexagonal close-packed Re. A rate is (kT/h) exp(−barrier/kT), with that prefactor assumed, for a guest that is already at the start. It ignores the hop back, and so is no rate of diffusion. Neighbours lie within 0.45 Å of the sum of the two covalent radii. Charges and volumes are Bader's, and are null where the program warned of unstable basins at or beside the guest, and for Be, whose charges proved erratic. Moments are Hirshfeld's, and in a host that is otherwise no magnet a small one on the cell alone may be an artefact. atoms_near lists those within 3.6 Å of the guest, by their x, y and z from it in Å. band is at the one k-point, and gives each image's distance of the guest from its start in Å, and its energy in eV. Of the other bands, an unfinished one was usually stopped as too high, so its top is no saddle, and one to no well ends under 0.05 eV below its top. band's_warnings are the program's own codes. estimated_change_at_a_relaxed_volume_eV comes from the pressures and the bulk modulus, and isn't included in any value.", "lab_check": "This missed its check. It rests on three loose measurements of Cu's activation energy, with a mark of 25% on average. The last probably includes the energy of solution, and our mean top over the element is 58% under it. We found no value that we could use for amorphous Ta–N, Ta–Si–N, Ti–Si–N, W–N or a carbide. In 32 scored cases in metallic glasses the same barrier was on average 53% off, and too low in all. So these single hops' barriers and rates shouldn't be taken for those of long-range diffusion. No solution energy was checked.", "known_errors": "Sites differ, so in nitrides and carbides a case's mean solution energy has a standard error of about 0.24 eV (34% of its typical size), and its mean barrier one of 0.23 eV (18%). In other hosts those are 0.16 eV (26%) and 0.18 eV (16%). A missed path leaves a barrier too high, and a missed site leaves a solution energy too high and usually its barrier too low. A settling of the glass that no run exposed counts as binding, and leaves a solution energy too low. The later rounds of the search lowered the first round's top by over 0.1 eV in 161 of 791 voids. In 5% of hops the motion across the top is chiefly the host's, so the barrier of the guest's own step may differ. In 15 cases, a search twice as hard from another seed moved 90 solution energies by a mean of 0.24 eV (31% of their mean size): 22 down and 14 up by over 0.1 eV, and at worst by 2.0. It moved 88 barriers by a mean of 0.29 eV (22% of their mean size): 22 down and 24 up by over 0.1 eV, and at worst by 2.5. It moved those 15 cases' mean barriers by a mean of 0.16 eV (12% of their mean size). Going from the one k-point to the mesh moved 1309 barriers of voids and vacancies by a mean of 0.05 eV (5% of their mean size), and a 3×3×3 mesh then moved 16 voids' barriers by a mean of 0.02 eV (1% of their mean size). VASP's r²SCAN, on the same structures, differed from 23 barriers by a mean of 0.005 eV (0.5% of their mean size). The test of a top's order left 13 voids' barriers unchanged, 12 of them in metallic glasses. Three more, in trial cells of nitrides, gave no comparison, as the repeat found a lower start. No larger cell was tried.", "the_host": {"cells": "3 periodic cells with no surface, chosen from four or five for a low energy and no strong Bragg peak, though so small a cell can be partly ordered or demixed. Learned potentials quenched them from the melt (NEP89, under 1 GPa, at about 800 K/ps; PET-MAD-S 1.6 at about 400 K/ps). The learned PET-MAD-S 1.6 annealed each briefly and kept whichever of 440 or more local disturbances, swaps of unlike atoms among them, lowered it, and r²SCAN relaxed it to about zero stress. Such a glass can still settle further, and a deposited film can be more porous, less pure or crystalline.", "atoms_in_a_cell": {"C": 56, "Ta": 56}, "in_r²SCAN_without_spin": {"density_g_cm3": 13.17, "one_cell's_rough_bulk_modulus_GPa": 240, "states_at_the_Fermi_level_per_eV_and_atom": 0.29, "mean_Bader_charges_e": {"C": -1.66, "Ta": 1.66}}}, "over_the_voids": {"solution_energy_eV": {"count": 6, "mean": {"r²SCAN": -0.01, "PBEsol": -0.4, "RPBE": 0.0}, "r²SCAN's_range": [-1.24, 1.77], "r²SCAN's_standard_error": 0.4, "methods'_agreement_beyond_0.05_eV": {"on_each_member's_sign": {"agree": 4, "disagree": 0, "too_close_to_tell": 2}, "on_each_pair's_order": {"agree": 11, "disagree": 1, "too_close_to_tell": 3}}}, "barrier_eV": {"count": 6, "mean": {"r²SCAN": 1.68, "PBEsol": 1.61, "RPBE": 1.56}, "r²SCAN's_range": [0.83, 2.76], "r²SCAN's_standard_error": 0.34, "methods'_agreement_beyond_0.05_eV": {"on_each_member's_sign": {"agree": 6, "disagree": 0}, "on_each_pair's_order": {"agree": 14, "disagree": 0, "too_close_to_tell": 1}}}, "top_over_the_element_eV": {"count": 6, "mean": {"r²SCAN": 1.67, "PBEsol": 1.21, "RPBE": 1.57}, "r²SCAN's_range": [0.52, 2.61], "r²SCAN's_standard_error": 0.33, "methods'_agreement_beyond_0.05_eV": {"on_each_member's_sign": {"agree": 6, "disagree": 0}, "on_each_pair's_order": {"agree": 13, "disagree": 2}}}}, "voids": [{"cell": 1, "doubts": ["Some of these results are doubtful; see the notes after them."], "barrier_eV": {"r²SCAN": 0.83, "PBEsol": 0.86, "RPBE": 0.79}, "end_over_start_eV": {"r²SCAN": 0.61, "PBEsol": 0.43, "RPBE": 0.5}, "log10_of_the_hop's_rate_per_s": {"100 °C": {"r²SCAN": 1.7, "PBEsol": 1.3, "RPBE": 2.3, "spread": 1.0}, "400 °C": {"r²SCAN": 7.0, "PBEsol": 6.7, "RPBE": 7.3, "spread": 0.6}}, "host_settled_by_eV": {"r²SCAN": 0.79}, "in_r²SCAN": {"start's_distance_from_the_void_Å": 1.3, "at_the_start": {"neighbours": {"C": {"count": 3, "shortest_Å": 2.06, "mean_Å": 2.14}, "Ta": {"count": 11, "shortest_Å": 2.77, "mean_Å": 3.12}}, "charge_e": 0.04, "volume_Å³": 19.7, "moment_μB": 0.0, "atoms_near": "C -0.77 0.31 1.89; C 1.96 0.38 -0.70; C -0.25 -1.76 -1.35; Ta -1.92 -1.98 -0.19; Ta 1.75 -1.45 -1.91; Ta 1.15 1.54 -2.31; Ta 2.76 -0.83 0.88; Ta 0.27 -1.54 2.64; Ta -2.77 0.72 1.14; Ta -1.05 -0.39 -2.89; Ta 2.15 2.31 0.41; Ta 0.84 1.47 2.77; Ta 0.59 -3.33 0.17; C -1.15 -2.91 1.42; Ta -1.91 2.30 -1.81"}, "host_atoms_displaced_over_1_Å_at_the_start": {"C": 2, "Ta": 1}, "rise_in_the_cell's_pressure_on_insertion_GPa": 0.4, "estimated_change_at_a_relaxed_volume_eV": {"solution_energy": -0.02, "barrier": 0.0}, "at_the_top": {"neighbours": {"C": {"count": 3, "shortest_Å": 2.05, "mean_Å": 2.25}, "Ta": {"count": 10, "shortest_Å": 2.66, "mean_Å": 3.05}}, "charge_e": -0.26, "volume_Å³": 19.1, "moment_μB": 0.0, "atoms_near": "C -0.57 -0.96 1.71; C 2.01 -0.58 -0.43; C 1.19 2.15 -0.79; Ta 1.34 0.51 -2.24; Ta -1.94 1.25 -1.36; Ta -1.43 -2.35 0.36; Ta 2.33 1.30 0.82; Ta 0.64 0.31 2.96; Ta -1.02 -1.39 -2.58; Ta -2.68 -0.06 1.57; C 0.70 2.26 2.05; Ta 1.64 -2.36 -1.53; C -0.49 -3.15 -1.35; Ta -0.06 3.50 0.49; C -0.32 1.31 -3.28; Ta 2.88 -1.76 1.16"}, "moving_most_across_the_top": "the guest", "at_the_end": {"neighbours": {"C": {"count": 3, "shortest_Å": 1.95, "mean_Å": 2.2}, "Ta": {"count": 9, "shortest_Å": 2.62, "mean_Å": 2.95}}, "charge_e": -0.2, "volume_Å³": 18.3, "moment_μB": 0.0}, "jump_Å": 2.1, "neighbours_left_behind": 7, "other_atoms_that_moved_over_1_Å": ["Ta 1.2"], "band": [[0.0, 0.0], [0.1, 0.05], [0.3, 0.39], [0.6, 0.15], [0.7, 0.49], [1.1, 0.74], [1.5, 0.61], [1.6, 0.59], [1.7, 0.68], [2.1, 0.56]], "other_bands'_tops_eV": ["1.58", "1.58 (unfinished)", "1.62 (unfinished)", "2.44 (unfinished)", "5.44 (unfinished)"], "moved_with_spin": false, "rise_in_the_cell's_pressure_from_start_to_top_GPa": -0.1}, "notes_on_the_results": {"doubts": ["The host settled by 0.8 eV around this guest, so its cell is no longer quite the one that other guests met."]}}, {"cell": 1, "doubts": ["Some of these results are doubtful; see the notes after them."], "solution_energy_eV": {"r²SCAN": -0.02, "PBEsol": -0.49, "RPBE": -0.04}, "barrier_eV": {"r²SCAN": 1.31, "PBEsol": 1.16, "RPBE": 1.26}, "top_over_the_element_eV": {"r²SCAN": 1.29, "PBEsol": 0.67, "RPBE": 1.22}, "end_over_start_eV": {"r²SCAN": 0.36, "PBEsol": 0.25, "RPBE": 0.31}, "log10_of_the_hop's_rate_per_s": {"100 °C": {"r²SCAN": -4.8, "PBEsol": -2.7, "RPBE": -4.2, "spread": 2.1}, "400 °C": {"r²SCAN": 3.3, "PBEsol": 4.5, "RPBE": 3.7, "spread": 1.2}}, "host_settled_by_eV": {"r²SCAN": 1.42}, "in_r²SCAN": {"start's_distance_from_the_void_Å": 1.3, "at_the_start": {"neighbours": {"C": {"count": 3, "shortest_Å": 2.07, "mean_Å": 2.15}, "Ta": {"count": 10, "shortest_Å": 2.63, "mean_Å": 3.11}}, "charge_e": 0.04, "volume_Å³": 19.3, "moment_μB": 0.0, "atoms_near": "C -1.90 0.30 -0.76; C 2.01 0.38 -0.68; C 0.16 -0.53 2.16; Ta -0.88 -0.31 -2.46; Ta 2.08 -1.20 1.13; Ta -1.31 -2.00 1.60; Ta 1.20 1.72 -2.26; Ta -2.73 1.11 0.95; Ta 2.27 2.01 0.62; Ta 2.08 -1.38 -1.91; Ta -0.18 -3.25 -0.96; Ta -1.80 2.47 -1.74; Ta 1.31 1.03 3.16"}, "host_atoms_displaced_over_1_Å_at_the_start": {"C": 4, "Ta": 2}, "rise_in_the_cell's_pressure_on_insertion_GPa": 0.86, "estimated_change_at_a_relaxed_volume_eV": {"solution_energy": -0.07, "barrier": 0.05}, "at_the_top": {"neighbours": {"C": {"count": 5, "shortest_Å": 2.15, "mean_Å": 2.25}, "Ta": {"count": 8, "shortest_Å": 2.68, "mean_Å": 3.11}}, "charge_e": 0.65, "volume_Å³": 16.0, "moment_μB": 0.0, "atoms_near": "C -1.81 1.16 -0.05; C 1.22 0.67 1.64; C -1.45 -1.45 -0.88; C 1.50 1.31 -1.07; C -1.11 2.09 0.72; Ta -1.53 0.48 -2.15; Ta 2.72 -0.14 0.40; Ta -2.58 -0.93 0.77; Ta 1.49 -0.33 -2.55; C 2.32 -1.66 -0.98; Ta -0.39 1.05 3.12; C 0.41 -2.62 2.00; Ta 1.82 2.77 0.51; C -2.24 0.08 2.60; Ta -0.53 -2.37 -2.44; Ta 1.57 -1.10 2.92"}, "moving_most_across_the_top": "the guest", "at_the_end": {"neighbours": {"C": {"count": 4, "shortest_Å": 1.92, "mean_Å": 2.06}, "Ta": {"count": 10, "shortest_Å": 2.76, "mean_Å": 3.16}}, "charge_e": 0.56, "volume_Å³": 16.6, "moment_μB": 0.0}, "jump_Å": 3.35, "neighbours_left_behind": 9, "other_atoms_that_moved_over_1_Å": [], "band": [[0.0, 0.0], [0.6, 0.31], [1.3, 0.86], [1.6, 0.81], [2.1, 1.27], [2.8, 0.9], [3.3, 0.5], [3.4, 0.4]], "other_bands'_tops_eV": ["1.27", "1.27", "2.15 (unfinished)", "3.18 (unfinished)"], "moved_with_spin": false, "rise_in_the_cell's_pressure_from_start_to_top_GPa": -0.62}, "notes_on_the_results": {"doubts": ["The host settled by 1.4 eV around this guest, so its cell is no longer quite the one that other guests met."]}}, {"cell": 2, "doubts": ["Some of these results are doubtful; see the notes after them."], "solution_energy_eV": {"r²SCAN": -0.04, "PBEsol": -0.63, "RPBE": -0.09}, "barrier_eV": {"r²SCAN": 1.87, "PBEsol": 1.97, "RPBE": 1.85}, "top_over_the_element_eV": {"r²SCAN": 1.83, "PBEsol": 1.34, "RPBE": 1.76}, "end_over_start_eV": {"r²SCAN": -1.5, "PBEsol": -1.19, "RPBE": -1.38}, "log10_of_the_hop's_rate_per_s": {"100 °C": {"r²SCAN": -12.3, "PBEsol": -13.7, "RPBE": -12.1, "spread": 1.6}, "400 °C": {"r²SCAN": -0.8, "PBEsol": -1.6, "RPBE": -0.7, "spread": 0.9}}, "in_r²SCAN": {"start's_distance_from_the_void_Å": 0.4, "at_the_start": {"neighbours": {"C": {"count": 5, "shortest_Å": 2.13, "mean_Å": 2.19}, "Ta": {"count": 11, "shortest_Å": 2.6, "mean_Å": 3.01}}, "charge_e": 0.52, "volume_Å³": 14.3, "moment_μB": 0.0, "atoms_near": "C 1.15 1.76 0.41; C 0.00 -1.91 -0.97; C -0.33 -0.43 2.10; C -0.36 0.47 -2.12; C -2.24 -0.58 0.20; Ta -0.81 -2.28 0.97; Ta -1.84 -1.09 -1.79; Ta 1.07 2.01 -1.69; Ta 1.43 -0.89 -2.30; Ta 0.82 1.36 2.39; Ta -2.06 0.99 1.77; Ta 2.99 0.51 0.23; Ta 1.58 -1.46 2.30; Ta 1.89 -2.69 -0.30; Ta -0.51 3.31 0.38; C -2.42 2.38 -0.03; Ta -1.82 2.03 -2.10; C 2.81 0.75 -1.87"}, "host_atoms_displaced_over_1_Å_at_the_start": {}, "rise_in_the_cell's_pressure_on_insertion_GPa": 0.78, "estimated_change_at_a_relaxed_volume_eV": {"solution_energy": -0.01, "barrier": -0.02}, "at_the_top": {"neighbours": {"C": {"count": 5, "shortest_Å": 2.11, "mean_Å": 2.22}, "Ta": {"count": 10, "shortest_Å": 2.56, "mean_Å": 2.97}}, "charge_e": 0.36, "volume_Å³": 14.5, "moment_μB": 0.0, "atoms_near": "C -0.22 1.98 0.70; C -0.07 -1.87 -1.05; C -0.39 -0.42 2.09; C -0.36 0.66 -2.13; C -2.35 -0.52 0.16; Ta -0.87 -2.21 0.94; Ta 1.42 -0.63 -2.22; Ta 1.50 2.25 -0.44; Ta -1.88 -0.98 -1.82; Ta 0.77 1.32 2.42; Ta -2.10 1.11 1.64; Ta 1.53 -1.45 2.30; Ta 1.77 -2.64 -0.34; Ta 3.20 0.27 0.38; C 2.71 0.97 -1.71; Ta -1.83 2.11 -2.22"}, "moving_most_across_the_top": "Ta, 2.7 Å from the guest", "at_the_end": {"neighbours": {"C": {"count": 4, "shortest_Å": 2.02, "mean_Å": 2.07}, "Ta": {"count": 9, "shortest_Å": 2.61, "mean_Å": 2.93}}, "charge_e": 0.44, "volume_Å³": 14.8, "moment_μB": 0.0}, "jump_Å": 3.11, "neighbours_left_behind": 11, "other_atoms_that_moved_over_1_Å": ["Ta 2.5", "C 1.5", "C 1.2"], "band": [[0.0, 0.0], [0.4, 0.41], [0.2, 0.57], [0.1, 1.85], [0.3, 0.87], [0.5, 0.15], [0.5, 0.22], [1.0, 1.53], [1.9, 1.26], [2.7, -0.27], [3.1, -1.43]], "other_bands'_tops_eV": ["3.55", "2.59 (unfinished)", "4.53 (unfinished)"], "moved_with_spin": false, "rise_in_the_cell's_pressure_from_start_to_top_GPa": 0.45}, "notes_on_the_results": {"doubts": ["The motion across the top is chiefly that of other atoms, so the barrier of the hopping atom's own step may differ."]}}, {"cell": 2, "solution_energy_eV": {"r²SCAN": 1.77, "PBEsol": 1.46, "RPBE": 1.64}, "barrier_eV": {"r²SCAN": 0.84, "PBEsol": 0.56, "RPBE": 0.72}, "top_over_the_element_eV": {"r²SCAN": 2.61, "PBEsol": 2.02, "RPBE": 2.36}, "end_over_start_eV": {"r²SCAN": -2.7, "PBEsol": -2.86, "RPBE": -2.59}, "log10_of_the_hop's_rate_per_s": {"100 °C": {"r²SCAN": 1.6, "PBEsol": 5.3, "RPBE": 3.2, "spread": 3.7}, "400 °C": {"r²SCAN": 6.9, "PBEsol": 8.9, "RPBE": 7.8, "spread": 2.0}}, "in_r²SCAN": {"start's_distance_from_the_void_Å": 0.4, "at_the_start": {"neighbours": {"C": {"count": 5, "shortest_Å": 2.04, "mean_Å": 2.15}, "Ta": {"count": 8, "shortest_Å": 2.55, "mean_Å": 2.91}}, "charge_e": 0.4, "volume_Å³": 14.4, "moment_μB": 0.0, "atoms_near": "C 0.60 0.29 1.92; C -1.24 -1.31 -0.98; C 0.46 0.67 -2.03; C 1.05 -1.91 0.42; C 1.83 0.51 1.17; Ta -1.44 -1.74 1.19; Ta 1.30 -1.36 -1.76; Ta 2.15 1.44 -0.87; Ta -1.00 2.23 -1.26; Ta 0.46 2.48 1.46; Ta -2.92 0.00 -0.77; Ta -1.20 -0.42 -2.98; C -3.08 -0.33 1.30; C -2.74 1.96 0.02; C 1.79 -2.30 1.70; Ta 3.26 -1.15 0.41; C 3.14 -0.23 -1.61"}, "host_atoms_displaced_over_1_Å_at_the_start": {}, "rise_in_the_cell's_pressure_on_insertion_GPa": 2.84, "estimated_change_at_a_relaxed_volume_eV": {"solution_energy": -0.14, "barrier": 0.06}, "at_the_top": {"neighbours": {"C": {"count": 6, "shortest_Å": 2.06, "mean_Å": 2.37}, "Ta": {"count": 7, "shortest_Å": 2.5, "mean_Å": 2.77}}, "charge_e": 0.24, "volume_Å³": 14.5, "moment_μB": 0.0, "atoms_near": "C -0.73 -1.69 -0.93; C 1.02 -0.21 1.85; C 0.83 0.31 -2.01; Ta -0.53 1.99 -1.43; Ta -0.37 -2.15 1.34; C -2.18 -0.64 1.19; C -2.13 1.52 0.03; C 2.34 -0.01 1.26; Ta -2.53 -0.34 -0.98; Ta 0.86 2.22 1.40; Ta 1.55 -1.72 -1.51; Ta 2.53 1.01 -0.82; C 1.75 -2.68 0.35; Ta -0.82 -0.84 -3.01; C -2.00 1.07 -2.78"}, "moving_most_across_the_top": "the guest", "at_the_end": {"neighbours": {"C": {"count": 4, "shortest_Å": 2.02, "mean_Å": 2.12}, "Ta": {"count": 9, "shortest_Å": 2.65, "mean_Å": 2.89}}, "charge_e": 0.24, "volume_Å³": 15.3, "moment_μB": 0.0}, "jump_Å": 2.46, "neighbours_left_behind": 8, "other_atoms_that_moved_over_1_Å": [], "band": [[0.0, 0.0], [0.1, 0.12], [0.3, 0.45], [0.6, 0.84], [1.0, 0.76], [1.5, -0.54], [2.1, -1.89], [2.5, -2.48], [2.5, -2.63]], "other_bands'_tops_eV": ["0.84", "0.95", "2.41 (unfinished)"], "moved_with_spin": false, "rise_in_the_cell's_pressure_from_start_to_top_GPa": -0.68}}, {"cell": 3, "doubts": ["Some of these results are doubtful; see the notes after them."], "solution_energy_eV": {"r²SCAN": -1.24, "PBEsol": -1.66, "RPBE": -1.15}, "barrier_eV": {"r²SCAN": 2.46, "PBEsol": 2.44, "RPBE": 2.29}, "top_over_the_element_eV": {"r²SCAN": 1.22, "PBEsol": 0.78, "RPBE": 1.14}, "end_over_start_eV": {"r²SCAN": 0.11, "PBEsol": 0.32, "RPBE": 0.18}, "log10_of_the_hop's_rate_per_s": {"100 °C": {"r²SCAN": -20.3, "PBEsol": -20.0, "RPBE": -18.0, "spread": 2.3}, "400 °C": {"r²SCAN": -5.2, "PBEsol": -5.1, "RPBE": -4.0, "spread": 1.2}}, "host_settled_by_eV": {"r²SCAN": 0.79}, "in_r²SCAN": {"start's_distance_from_the_void_Å": 0.5, "at_the_start": {"neighbours": {"C": {"count": 4, "shortest_Å": 2.01, "mean_Å": 2.09}, "Ta": {"count": 10, "shortest_Å": 2.84, "mean_Å": 3.12}}, "charge_e": 0.64, "volume_Å³": 15.8, "moment_μB": 0.0, "atoms_near": "C 1.79 0.73 -0.56; C -1.67 1.15 -0.12; C -0.59 -0.76 -1.89; C 0.72 -1.26 1.65; Ta -2.57 -0.83 -0.87; Ta 0.48 -2.82 0.09; Ta 1.49 -0.35 -2.44; Ta 2.66 -0.82 0.76; Ta -1.33 1.37 -2.48; Ta -0.76 2.52 1.73; C -1.39 0.80 2.84; Ta 1.30 2.46 -1.77; C 2.20 -2.26 -0.98; Ta 2.16 2.32 0.94; Ta 0.91 0.25 3.19; C -2.34 2.34 0.25; Ta -1.00 -2.11 2.63"}, "host_atoms_displaced_over_1_Å_at_the_start": {"C": 4, "Ta": 3}, "rise_in_the_cell's_pressure_on_insertion_GPa": 0.46, "estimated_change_at_a_relaxed_volume_eV": {"solution_energy": -0.02, "barrier": -0.03}, "at_the_top": {"neighbours": {"C": {"count": 4, "shortest_Å": 2.03, "mean_Å": 2.19}, "Ta": {"count": 6, "shortest_Å": 2.59, "mean_Å": 2.95}}, "charge_e": 0.57, "volume_Å³": 16.8, "moment_μB": 0.0, "atoms_near": "C -1.79 0.36 -0.90; C 0.33 -1.95 0.53; C -0.43 1.15 1.88; C 2.31 0.12 0.79; Ta 0.89 -0.61 2.35; Ta 2.18 -1.40 -0.78; Ta -0.54 -0.52 -2.72; Ta -1.78 2.19 0.48; C 0.14 2.65 -1.28; C 0.09 2.48 1.89; Ta -2.04 -0.27 2.61; Ta -0.11 -3.18 -1.19; C -2.69 -1.79 1.19"}, "moving_most_across_the_top": "the guest", "at_the_end": {"neighbours": {"C": {"count": 3, "shortest_Å": 2.02, "mean_Å": 2.08}, "Ta": {"count": 9, "shortest_Å": 2.6, "mean_Å": 2.89}}, "charge_e": 0.02, "volume_Å³": 17.4, "moment_μB": 0.0}, "jump_Å": 3.67, "neighbours_left_behind": 11, "other_atoms_that_moved_over_1_Å": ["C 1.6", "C 1.4", "Ta 1.3", "C 1.1"], "band": [[0.0, 0.0], [0.2, 0.44], [0.2, 0.53], [0.2, 0.17], [0.8, 1.08], [1.2, 1.47], [1.6, 1.58], [2.3, 2.33], [3.0, 1.86], [3.7, 0.06], [3.7, -0.05]], "other_bands'_tops_eV": ["2.33", "3.04 (unfinished)", "3.14 (unfinished)", "4.17 (unfinished)", "5.04 (unfinished)"], "moved_with_spin": false, "rise_in_the_cell's_pressure_from_start_to_top_GPa": 0.43}, "notes_on_the_results": {"doubts": ["The host settled by 0.8 eV around this guest, so its cell is no longer quite the one that other guests met."]}}, {"cell": 3, "solution_energy_eV": {"r²SCAN": -0.2, "PBEsol": -0.46, "RPBE": -0.09}, "barrier_eV": {"r²SCAN": 2.76, "PBEsol": 2.68, "RPBE": 2.47}, "top_over_the_element_eV": {"r²SCAN": 2.55, "PBEsol": 2.22, "RPBE": 2.38}, "end_over_start_eV": {"r²SCAN": 1.67, "PBEsol": 1.56, "RPBE": 1.49}, "log10_of_the_hop's_rate_per_s": {"100 °C": {"r²SCAN": -24.3, "PBEsol": -23.3, "RPBE": -20.5, "spread": 3.8}, "400 °C": {"r²SCAN": -7.5, "PBEsol": -6.9, "RPBE": -5.4, "spread": 2.1}}, "in_r²SCAN": {"start's_distance_from_the_void_Å": 0.5, "at_the_start": {"neighbours": {"C": {"count": 5, "shortest_Å": 2.13, "mean_Å": 2.26}, "Ta": {"count": 8, "shortest_Å": 2.69, "mean_Å": 2.93}}, "charge_e": 0.07, "volume_Å³": 16.2, "moment_μB": 0.0, "atoms_near": "C 1.70 -0.86 -0.94; C -1.03 -1.61 -0.95; C -1.29 -0.34 -1.70; C 1.25 1.24 1.38; C 1.63 -0.05 -2.12; Ta -0.57 0.63 2.55; Ta 0.75 -2.61 -0.02; Ta 0.04 2.70 0.36; Ta -2.15 -1.48 1.28; Ta -2.60 1.21 -0.64; Ta 2.75 1.05 -0.60; Ta 0.34 1.61 -2.52; C -1.88 2.17 1.23; Ta 2.23 -0.21 2.65; C -1.28 2.83 -1.56; C 1.56 2.95 -1.09; C 2.23 -2.25 1.58; C 2.71 1.71 1.54"}, "host_atoms_displaced_over_1_Å_at_the_start": {}, "rise_in_the_cell's_pressure_on_insertion_GPa": 1.07, "estimated_change_at_a_relaxed_volume_eV": {"solution_energy": -0.03, "barrier": -0.15}, "at_the_top": {"neighbours": {"C": {"count": 4, "shortest_Å": 2.09, "mean_Å": 2.11}, "Ta": {"count": 10, "shortest_Å": 2.61, "mean_Å": 3.18}}, "charge_e": 0.17, "volume_Å³": 18.6, "moment_μB": 0.0, "atoms_near": "C 2.05 -0.33 0.26; C -2.01 0.23 -0.55; C -1.95 -0.20 0.84; C 1.86 0.44 -0.98; Ta 1.04 -2.08 1.17; Ta 0.58 2.24 -1.43; Ta -1.41 0.32 -2.53; Ta -2.60 1.85 0.54; Ta 0.16 2.94 1.44; Ta 2.83 1.69 0.57; Ta -0.09 -3.17 -1.15; Ta -2.92 -1.62 -0.54; Ta 2.56 -1.60 -1.64; C 1.42 1.76 2.61; Ta -1.91 -1.06 2.68; C 0.58 -1.92 -2.83; C -1.16 3.31 -0.39; C 0.10 -0.68 -3.48"}, "moving_most_across_the_top": "the guest", "at_the_end": {"neighbours": {"C": {"count": 6, "shortest_Å": 2.04, "mean_Å": 2.14}, "Ta": {"count": 6, "shortest_Å": 2.63, "mean_Å": 2.79}}, "charge_e": 0.49, "volume_Å³": 13.9, "moment_μB": 0.0}, "jump_Å": 2.63, "neighbours_left_behind": 7, "other_atoms_that_moved_over_1_Å": [], "band": [[0.0, 0.0], [0.0, 1.45], [0.8, 2.27], [0.9, 2.32], [0.5, 2.09], [1.3, 2.65], [2.1, 2.06], [2.1, 2.27], [2.2, 2.22], [2.3, 2.08], [2.6, 1.73]], "band_ended_unconverged_with_forces_eV_Å": {"at_its_top": 0.015, "largest": 0.16}, "other_bands'_tops_eV": ["3.29", "5.53 (unfinished)", "6.35 (unfinished)"], "moved_with_spin": false, "rise_in_the_cell's_pressure_from_start_to_top_GPa": 1.96}}], "run_times": ["a search for paths on the learned potential PET-MAD-S 1.6 (113 atoms): 5,887 s on 16 vCPUs (AMD EPYC).", "r²SCAN relaxations and elastic bands in our DFT code, for a guest in a void, 25 runs (113 atoms): 36 to 141 s each on one H100.", "searches for saddles and their ends with a learned potential, and not DFT, 10 runs (113 atoms): 53 to 129 s each on one shared H100.", "a search for paths on the learned potential PET-MAD-S 1.6, 5 runs (113 atoms): 854 to 4,572 s each on 4 vCPUs (AMD EPYC).", "searches for lower electronic states, and single points in r²SCAN, PBEsol and RPBE, in our DFT code, 10 runs (112 to 113 atoms): 33 to 117 s each on one H100.", "r²SCAN relaxation of an element's crystal in our DFT code (2 atoms): 13 s on 8 vCPUs (AMD EPYC).", "PBEsol relaxation of an element's crystal in our DFT code (2 atoms): 9 s on 8 vCPUs (AMD EPYC).", "RPBE relaxation of an element's crystal in our DFT code (2 atoms): 10 s on 8 vCPUs (AMD EPYC).", "searches for lower electronic states, and single points in r²SCAN, PBEsol and RPBE, in our DFT code, 2 runs (112 atoms): 33 to 38 s each on one H200."]}